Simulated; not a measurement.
{"formula": "Rb2MoO2F4", "space_group": "Cmc2_1", "property": "relaxed structure and formation energy", "method": {"name": "r²SCAN", "program": "dft", "known_error": "On oxides and halides in our tests, it missed measured formation enthalpies by 0.07 eV per atom and volumes by 1% on average. Its competing phases and elements may have used any of our builds. Put on one zero, their energies agreed within 0.13 meV per atom in nine of ten, but about one magnetic run in fifty ended in another state."}, "notes": ["A learned potential took the relaxation's first steps, and DFT finished it. No distortion of lower symmetry was looked for, except any that an order of spins or orbitals brings, so the crystal may be unstable against one.", "The hull is built from a list of measured and predicted phases of these elements, in the same method. Most of those were relaxed by a learned potential and then loosely by DFT, which in a few left the potential's cell as it was.", "In our tests the cohesive energies of 22 transition metals missed by 0.4 eV per atom on average, and a compound carries its elements' errors in proportion.", "A label such as Rb1 counts that element's sites, in the structure's order.", "The formation energy is relative to bcc Rb, bcc Mo, O₂ molecules and F₂ molecules.", "The relaxed crystal is itself among the listed phases, one from the Materials Project.", "In a wide-gap oxide of Ti, V, Nb, Ta, Mo or W, the gap in r²SCAN is typically 0 to 15% below the measured edge of absorption, by our tests."], "values": {"formation_energy_eV_per_atom": -2.793, "energy_above_hull_meV_per_atom": 0, "cohesive_energy_eV_per_atom": 4.61, "band_gap_eV": 4.01, "gap_is_direct": true, "least_direct_gap_eV": 4.01, "density_g_per_cm3": 4.15, "volume_Å3_per_atom": 16.67, "magnetic_order": "none", "dimensions_of_bonding": 3, "is_polar": true, "nearest_neighbours_Å": {"Mo–O": 1.72, "Mo–F": 1.9, "Rb–F": 2.84}, "neighbours": {"Rb1": "7 F at 2.84 to 3.21 Å and 4 O (2 at 3.03 and 2 at 3.13 Å)", "Rb2": "8 F at 2.89 to 3.34 Å and 4 O (2 at 2.98 and 2 at 3.11 Å) [distorted RbF₈O₄ anticuboctahedron; 1 more F at 3.79 Å]", "Mo": "2 O at 1.72 Å (102° apart) and 4 F (1 at 1.90, 1 at 1.95 and 2 at 2.05 Å) [MoO₂F₄ octahedron, uneven bonds, angles 80 to 102°]", "O": "1 Mo at 1.72 Å and 4 Rb at 2.98 to 3.13 Å", "F1 and F3": "1 Mo at 1.95 to 2.05 Å and 4 Rb at 2.84 to 3.34 Å", "F2": "1 Mo at 1.90 Å and 3 Rb (1 at 2.96 and 2 at 3.02 Å)"}, "shortest_distances_of_other_pairs_Å": {"Rb–Mo": 3.73, "Rb–Rb": 3.79}, "lowest_mixture_of_other_formulas": [{"formula": "RbMoO2F3", "space_group": "Imma", "share_of_atoms": 0.778, "formation_energy_eV_per_atom": -2.686, "structure_is_from": "OQMD"}, {"formula": "RbF", "space_group": "Fm-3m", "share_of_atoms": 0.222, "formation_energy_eV_per_atom": -2.87, "structure_is_from": "the Materials Project"}], "energy_above_that_mixture_meV_per_atom": -66}, "structure": {"cell": {"a": 5.978, "b": 14.144, "c": 7.096}, "sites": [["Rb", "4a", 0, 0.0472, 0], ["Rb", "4a", 0, 0.2743, 0.4922], ["Mo", "4a", 0, 0.3839, 0.9791], ["O", "8b", 0.2243, 0.3801, 0.8273], ["F", "4a", 0, 0.2478, 0.024], ["F", "4a", 0, 0.4832, 0.5207], ["F", "8b", 0.2218, 0.3809, 0.1999]], "relaxed_in": "r²SCAN", "before_relaxation": {"source": "a calculated one from the Materials Project", "space_group": "Cmc2_1", "cell": {"a": 6.073, "b": 14.443, "c": 7.195}, "sites": [["Rb", "4a", 0, 0.0486, 0], ["Rb", "4a", 0, 0.2721, 0.4882], ["Mo", "4a", 0, 0.3857, 0.9758], ["O", "8b", 0.2244, 0.3793, 0.8231], ["F", "4a", 0, 0.2499, 0.0265], ["F", "4a", 0, 0.4807, 0.5064], ["F", "8b", 0.2226, 0.3857, 0.1969]]}}, "notes_on_the_results": {"notes": ["Another structure of this formula, one from the Materials Project in space group Ama2, lies 1 meV per atom above the crystal, which counts as a tie, and has nearly the same volume.", "No moments survive from a start with parallel spins.", "The band gap is direct, at a point near k = (0, 0.71, 0.31). The valence bands are as high at the zone-boundary point k = (0, 0, 0.5), to within 0.01 eV. The conduction bands are as low at the zone-boundary point k = (0, 1, 0.5), to within 0.01 eV. Here k is in the reciprocal axes of the conventional cell."]}, "run_times": {"relaxation_and_ground_state": ["The learned potential PET-MAD, first guess at the structure, which DFT may not use (18 atoms): 16 s on 4 vCPUs (AMD EPYC).", "r²SCAN single point, 2 runs (18 atoms): 46 s (36 k-points, spin-polarised) and 47 s (160 k-points) on 4 vCPUs (Intel Xeon).", "r²SCAN relaxation (18 atoms, 36 k-points, 6 steps): 38 s on 4 vCPUs (Intel Xeon).", "r²SCAN single point with band energies (18 atoms, 36 k-points, bands at 48 k-points): 9 s on 16 vCPUs (Intel Xeon).", "r²SCAN single point with band energies (18 atoms, 36 k-points, bands at 26 k-points): 33 s on 4 vCPUs (Intel Xeon).", "Together these used 14 vCPU-minutes."]}}